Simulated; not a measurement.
{"formula": "ZnIn2O4", "space_group": "Pnma", "property": "dielectric response", "method": {"name": "r²SCAN perturbation theory, at 0 K", "program": "dft", "known_error": "In our tests against measurements, in r²SCAN, electronic permittivities of main-group and closed-shell compounds were typically 4% too high (65 crystals), and static ones under 20 were 4% off (85, mostly measured at room temperature)."}, "notes": ["In our tests on crystals that have gaps under 1.5 eV and no Pb or Bi, the electronic permittivity was up to 40% off.", "The indices and the reflectance, at normal incidence, hold well below the gap and above the vibrations, and the polarisability is by Clausius and Mossotti's relation. A single permittivity is a mean over directions, and the single index and the reflectance follow from the mean electronic permittivity. The principal indices are listed lowest first, and the birefringence is their spread.", "Tensors have x along a and y in the plane of a and b, and a Born tensor is that of the atom at its site's listed position, with a row for each direction of the field. An element's sites are numbered in the structure's order.", "The listed frequencies are harmonic, at Γ and transverse, with each degenerate set given once. Stability away from Γ wasn't calculated.", "The remaining notes are on the crystal's structure and ground state.", "The gap of an oxide of Zn, Cd, In or tetravalent Sn in r²SCAN is often half the real one."], "caution": "Some of these results are doubtful; see the notes after them.", "structure": {"cell": {"a": 10.41, "b": 3.284, "c": 10.536}, "sites": [["Zn", "4c", 0.1307, 0.25, 0.0833], ["In", "4c", 0.1115, 0.25, 0.4178], ["In", "4c", 0.139, 0.25, 0.7852], ["O", "4c", 0.0244, 0.25, 0.6132], ["O", "4c", 0.2261, 0.25, 0.2425], ["O", "4c", 0.261, 0.25, 0.9615], ["O", "4c", 0.4591, 0.25, 0.3746]], "relaxed_in": "r²SCAN", "starting_structure": "a calculated one from the Alexandria database"}, "values": {"static_permittivity": 13.0, "electronic_permittivity": 4.36, "ionic_permittivity": 8.68, "refractive_index": 2.09, "principal_refractive_indices": [2.068, 2.086, 2.11], "birefringence": 0.041, "reflectance_below_the_gap": 0.124, "electronic_polarisability_Å3_per_formula_unit": 11.4, "static_permittivity_tensor": [[10.1, 0, 0], [0, 10.2, 0], [0, 0, 18.8]], "electronic_permittivity_tensor": [[4.45, 0, 0], [0, 4.28, 0], [0, 0, 4.35]], "born_charges_e": [{"site": "Zn", "mean": 2.04, "tensor": [[2.41, 0, 0.07], [0, 1.13, 0], [-0.09, 0, 2.58]]}, {"site": "In1", "mean": 3.26, "tensor": [[3.36, 0, -0.46], [0, 3.5, 0], [-0.3, 0, 2.92]]}, {"site": "In2", "mean": 3.26, "tensor": [[3.18, 0, 0.27], [0, 3.54, 0], [0.39, 0, 3.06]]}, {"site": "O1", "mean": -2.22, "tensor": [[-2.17, 0, -0.12], [0, -2.1, 0], [-0.28, 0, -2.39]]}, {"site": "O2", "mean": -2.14, "tensor": [[-2.24, 0, -0.13], [0, -1.95, 0], [-0.09, 0, -2.22]]}, {"site": "O3", "mean": -2.09, "tensor": [[-2.27, 0, 0.03], [0, -1.95, 0], [0.22, 0, -2.05]]}, {"site": "O4", "mean": -2.1, "tensor": [[-2.26, 0, -0.29], [0, -2.15, 0], [-0.2, 0, -1.89]]}], "infrared_active_frequencies_cm-1": [90, 91, 94, 108, 112, 117, 152, 170, 179, 197, 210, 222, 275, 282, 291, 328, 334, 363, 375, 379, 384, 417, 429, 429, 507, 516, 550, 558, 646, 647, 700, 707], "permittivity_that_each_adds": [0.59, 0.17, 0.01, 0.02, 0.0, 1.85, 0.61, 0.15, 0.04, 0.02, 0.34, 0.06, 0.29, 0.03, 0.17, 0.63, 0.47, 1.32, 1.13, 0.16, 0.0, 0.03, 0.01, 0.08, 0.03, 0.12, 0.12, 0.11, 0.04, 0.0, 0.07, 0.01], "other_optical_frequencies_cm-1": [46, 47, 69, 73, 77, 81, 90, 95, 96, 97, 109, 125, 128, 136, 143, 168, 182, 206, 214, 257, 269, 285, 291, 294, 300, 313, 333, 336, 342, 344, 349, 359, 372, 381, 393, 410, 416, 427, 430, 438, 482, 507, 531, 545, 618, 668, 671, 686, 686], "highest_polar_longitudinal_frequency_cm-1": 732}, "ground_state": {"method": "r²SCAN", "program": "dft", "energy_above_hull_meV_per_atom": 73, "magnetic_order": "none"}, "notes_on_the_results": {"notes": ["The least direct gap is only 1.26 eV in r²SCAN, whose gaps are usually too narrow, so the electronic permittivity and the figures that grow with it may be too large. In our tests r²SCAN's ε∞ was 7% above measurement in GaAs, but 29% in Cu₂O, whose band edge has d states.", "Of the 8.68 that the ions add to the mean permittivity, 1.85 comes from the vibration at 117 cm⁻¹ (kinetic energy 50% O and 46% In), 1.32 from that at 363 cm⁻¹ (82% O and 14% In) and 1.13 from that at 375 cm⁻¹ (85% O and 14% In). The lowest vibration that adds 0.1 or more is at 90 cm⁻¹ (68% In, 17% O and 15% Zn), and adds 0.59. The polar vibrations' mean frequency, weighted by what each adds and taken over inverse squares, is 167 cm⁻¹.", "The lowest optical vibration's kinetic energy is 56% In, 29% Zn and 14% O, and the highest one's 86% O and 13% Zn.", "The structure's symmetry forbids piezoelectricity.", "The remaining notes are on the crystal's structure and ground state.", "Another structure of this formula, one from the Materials Project in space group Fd-3m, lies 40 meV per atom below the crystal."]}, "run_times": {"this_property": ["r²SCAN DFPT Γ-point phonons, permittivity and Born charges with their ground state (28 atoms, 90 k-points, further k-points of its own for the field's response): 3.9 min on 16 vCPUs (Intel Xeon)."]}}